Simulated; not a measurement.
{"formula": "Pt2CuIn", "space_group": "P4/mmm", "property": "surface energy and work function", "of": {"face": "(0 0 1)", "termination": "half a plane of CuIn, with 2 Pt at 1.89 Å beneath it as cut"}, "method": {"name": "r²SCAN on a slab", "program": "dft", "known_error": "In our r²SCAN tests, work functions were 0.2 eV too low on average and up to 0.7 (37 faces of 16 crystals), and five elements' mean surface energies within 21% of measurement; compounds' are untested."}, "notes": ["The surface stress is rough: in our test on one face of a metal, it went from 0.8 to 1.9 N/m with the mesh and the thickness.", "The cut leaves half of one plane on each side, and a face that ends in a whole plane can have very different values.", "The cut breaks 24.5 Pt–Cu (2.76 Å), 24.5 Pt–In (2.76 Å) and 12.2 Cu–In (2.86 Å) bonds per nm², for the two new faces together.", "The slab is bare and stoichiometric. A learned potential (PET-OMat) chose its cut and starting positions, from which r²SCAN relaxed it. A reconstruction may have been missed, and no other thickness was tried.", "The values leave out spin–orbit coupling.", "The remaining notes are on the crystal's structure and ground state.", "A real form can lie above another if it is made at high pressure or temperature. DFT can also misrank two forms, as r²SCAN puts rutile above anatase, and hcp Co above bcc."], "caution": "The crystal's structure or ground state is in some doubt; see the notes after the results.", "values": {"surface_energy_J_per_m2": 1.59, "work_function_eV": 4.38, "tensile_surface_stress_averaged_over_directions_N_per_m": 1.4, "outer_atoms_move_out_from_slab_middle_A": {"Cu": -0.47, "In": -0.1}}, "structure": {"cell": {"a": 4.042, "c": 3.774}, "sites": [["Pt", "2e", 0, 0.5, 0.5], ["Cu", "1a", 0, 0, 0], ["In", "1c", 0.5, 0.5, 0]], "relaxed_in": "r²SCAN", "starting_structure": "a calculated one from the Materials Project", "slab": {"atoms": 32, "thickness_A": 15.1, "surface_cell": {"a": 5.72, "b": 5.72, "gamma": 90.0}}}, "ground_state": {"method": "r²SCAN", "program": "dft", "energy_above_hull_meV_per_atom": 9, "magnetic_order": "none"}, "notes_on_the_results": {"notes": ["Another cut of this face gives 1.79 J/m², as the mean of its two sides.", "The remaining notes are on the crystal's structure and ground state.", "The crystal lies 9 meV per atom above another structure of this formula, one from OQMD in space group I4/mmm."]}, "run_times": {"this_property": ["The learned potential PET-OMat, first guess at the structure, which DFT may not use (4 atoms): 7 s on 4 vCPUs (Intel Xeon).", "The learned potential PET-OMat, screening and relaxations of candidate slabs, 3 runs (at most 112 atoms): from 18 s (1 face) to 82 s (13 faces) on 16 vCPUs (Intel Xeon), summing to 2.0 min.", "r²SCAN relaxation in a fixed cell, 4 runs (cell with vacuum): from 12 s (16 atoms, 81 k-points, 4 steps) to 42 s (32 atoms, 49 k-points, 5 steps) on 16 vCPUs (AMD EPYC), summing to 1.8 min.", "r²SCAN single point, 3 runs (cell with vacuum): from 27 s (16 atoms, 210 k-points) to 62 s (32 atoms, 100 k-points) on 16 vCPUs (AMD EPYC), summing to 2.1 min.", "r²SCAN single point, 5 runs: from 16 s (4 atoms, 3,528 k-points) to 47 s (16 atoms, 196 k-points, cell with vacuum) on 4 vCPUs (AMD EPYC), summing to 2.3 min.", "Together these used 1.7 vCPU-hours.", "These runs were for 4 cuts of its faces together."]}}